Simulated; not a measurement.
{"formula": "AgBiAuTe3", "space_group": "P2_1/m", "property": "Mössbauer parameters", "of": {"nucleus": "197Au"}, "method": {"name": "r²SCAN+rVV10", "program": "dft", "known_error": "Those of linear gold(I) were 11 to 38% too small, and those of square-planar gold(III) up to 1.9 mm/s off, most of all where the measured one is near zero."}, "notes": ["Spin–orbit coupling is left out, which can move the gradients at and beside Bi, Au and Te. In our tests it moved some heavy elements' by next to nothing, and Bi's in Bi₂Se₃ by over half.", "Where the asymmetry is near 1, the signs and Vzz's axis say little."], "values": {"sites": {"Au": {"isomer_shift_mm_per_s": null, "quadrupole_splitting_mm_per_s": 3.32, "Vzz_1e21_V_per_m2": 27.4, "asymmetry": 0.96, "Vzz_axis": "along c"}}}, "structure": {"cell": {"a": 8.485, "b": 4.387, "c": 9.319, "beta": 98.15}, "sites": [["Ag", "2e", 0.1493, 0.25, 0.1558], ["Bi", "2e", 0.6559, 0.25, 0.1807], ["Au", "2e", 0.5978, 0.25, 0.5069], ["Te", "2e", 0.0906, 0.25, 0.8495], ["Te", "2e", 0.2193, 0.25, 0.462], ["Te", "2e", 0.6143, 0.25, 0.8585]], "relaxed_in": "r²SCAN+rVV10", "starting_structure": "a calculated one from the Alexandria database"}, "ground_state": {"method": "r²SCAN+rVV10", "program": "dft", "energy_above_hull_meV_per_atom": 70, "magnetic_order": "none"}, "notes_on_the_results": {"notes": ["The parameters are for atoms at rest. Velocities are for the γ ray of 77.3 keV. The splitting has the sign of eQVzz, for the ground level's tabulated quadrupole moment Q of +547 mb (Stone, IAEA, INDC(NDS)-0833, 2021).", "At Au the isomer shift comes out as +1.43 mm/s.", "By Löwdin's projections in the DFT code, Au's d orbitals hold 9.66 electrons, and dxy + dx²−y² − (dxz + dyz)/2 − dz² is −0.10, with z along the axis of Vzz. These counts move charge from anions to cations, so they compare only between sites with like neighbours, and to about 0.03 electron. A positive imbalance makes Vzz more positive, but uneven p orbitals, which aren't counted, often outweigh it.", "The isomer shift is against a source in Pt, from the density at the nucleus by a straight line that is fitted to the measured shifts of 12 sites. It misses those by nearly a fifth of their range, so the shift isn't given as a value."]}, "run_times": {"this_property": ["r²SCAN+rVV10 single point with electric field gradients (12 atoms, 560 k-points): 45 s on 16 vCPUs (Intel Xeon).", "r²SCAN+rVV10 single point with electric field gradients on a coarser k-mesh as a check (12 atoms, 252 k-points): 86 s on 4 vCPUs (Intel Xeon).", "r²SCAN+rVV10 single point (12 atoms, 252 k-points): 40 s on 16 vCPUs (Intel Xeon).", "Together these used 28 vCPU-minutes."]}}